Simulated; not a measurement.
{"material": "monolayer HfSe₂ on Td-WTe₂", "family": "contacts to monolayer semiconductors", "design": {"channel": "HfSe2", "contact": "Td-WTe2", "face": null}, "system": "monolayer HfSe₂ on Td-WTe₂", "channel": "HfSe₂", "contact": "Td-WTe₂", "contact_structure": "Td, of 1T′ sheets", "contact_face": "(001)", "method": "One unstrained sheet on a slab of the contact, relaxed in r²SCAN+rVV10 by our DFT code, with 0.1 eV of Gaussian smearing, from a structure that the learned potential PET-MAD had chosen and relaxed. The free sheet's HSE06 band edges, with spin–orbit shifts from r²SCAN in VASP, are placed by the electrostatic potential at the sheet's innermost atoms. The values are the cells' weighted mean.", "check_against_measurements": {"summary": "Against published spectra of 18 monolayers on clean conductors (such as those of Bruix et al.), hole barriers were 0.20 eV off (root mean square, and 0.64 at worst), and the change from one channel to another 0.13 eV off, while three monolayer transistors' electron barriers (Xing et al. and Liu et al.) were 0.16 to 0.63 eV under the calculated ones. The change from one contact to another is much less sure: in those spectra it was 0.23 eV off, no better than predicting no change (0.20), and in devices, mostly of thicker flakes that were calculated as one sheet, it was 0.34 eV off against 0.42, a gain that rests on one laboratory's series, with only 5 of 14 large calculated changes measured at half their size or more. One more measured contact gave no result, as its relaxation didn't settle. A later comparison, with one spectrum each of MoSSe, WSSe, PtTe₂, phosphorene, arsenene and PbI₂ (such as that of Sakano et al.), was worse: their hole barriers were 0.38 eV off (0.73 for phosphorene), and a change of channel 0.41 eV, against 0.73 for predicting none. Beyond those, only the dichalcogenides of Mo and W, PtSe₂, InSe and GaSe were compared. The other properties, the metallic compounds and most of the other contacts weren't.", "properties": {"electron barrier": {"bar": "missed, with an error of 0.23 eV in a change of contact in spectra, against 0.20 for predicting no change, though it met the bar in devices and, over all the spectra, for a change of channel", "least_change_taken_as_resolved": "0.45 eV"}, "hole barrier": {"bar": "missed, with an error of 0.23 eV in a change of contact in spectra, against 0.20 for predicting no change, though it met the bar in devices and, over all the spectra, for a change of channel", "least_change_taken_as_resolved": "0.45 eV"}}, "failed": {"a barrier's change between two contacts, against spectra": "an error in a change of 0.23 eV, against a bar of 0.40 and 0.20 for predicting no change, though it beat that against devices"}}, "limits": "This is an ideal, clean and static contact to an undoped sheet, unlike a metal that is evaporated straight onto one. The free sheet's edges are moved rigidly, which leaves out the contact's screening of the gap and the mixing of their states. Barriers read from transistors can be far lower. Only pure Fe, Co and Ni have spin, and no charge density wave is looked for, though a contact's free top layer can relax into one. The sheet can shift one thin slab's work function by up to about 0.3 eV.", "definitions": "The electron barrier is the sheet's conduction edge less the Fermi level, and the hole barrier the Fermi level less its valence edge. The spacing is between the two facing planes of atoms. The work of separation parts the two without letting either relax.", "free_sheet": {"structure": "1T", "lattice_A": [3.754, 3.754], "ionisation_energy_eV": 5.908, "electron_affinity_eV": 4.772}, "values": {"electron_barrier_eV": 0.224, "hole_barrier_eV": 0.913, "work_function_of_slab_underside_eV": 4.515, "vacuum_level_change_on_adding_sheet_eV": 0.474, "rigid_work_of_separation_J_per_m2": 0.252, "spacing_between_outer_planes_A": 3.429}, "cells": [{"contact_thickness": "2 layers", "contact_strains": [0.0438, -0.0415], "area_A2": 219.74, "weight": 1, "values": {"electron_barrier_eV": 0.224, "hole_barrier_eV": 0.913, "work_function_of_slab_underside_eV": 4.515, "vacuum_level_change_on_adding_sheet_eV": 0.474, "rigid_work_of_separation_J_per_m2": 0.252, "spacing_between_outer_planes_A": 3.429}, "largest_force_eV_per_A": 0.034, "structure_from_learned_potential": {"cell_A": [[-11.263, -6.503, 0.0], [5.632, -16.257, 0.0], [0.0, 0.0, 32.206]], "symbols": ["Hf", "Se", "Se", "Hf", "Se", "Se", "Hf", "Se", "Se", "Hf", "Se", "Se", "Hf", "Se", "Se", "Hf", "Se", "Se", "Hf", "Se", "Se", "Hf", "Se", "Se", "Hf", "Se", "Se", "Hf", "Se", "Se", "Hf", "Se", "Se", "Hf", "Se", "Se", "Hf", "Se", "Se", "Hf", "Se", "Se", "Hf", "Se", "Se", "Hf", "Se", "Se", "Hf", "Se", "Se", "Hf", "Se", "Se", "Te", "Te", "Te", "Te", "Te", "Te", "Te", "Te", "Te", "Te", "Te", "Te", "Te", "Te", "Te", "Te", "Te", "Te", "Te", "Te", "W", "W", "W", "W", "W", "W", "W", "W", "W", "W", "W", "W", "W", "W", "W", "W", "W", "W", "W", "W", "Te", "Te", "Te", "Te", "Te", "Te", "Te", "Te", "Te", "Te", "Te", "Te", "Te", "Te", "Te", "Te", "Te", "Te", "Te", "Te", "Te", "Te", "Te", "Te", "Te", "Te", "Te", "Te", "Te", "Te", "Te", "Te", "Te", "Te", "Te", "Te", "Te", "Te", "Te", "Te", "W", "W", "W", "W", "W", "W", "W", "W", "W", "W", "W", "W", "W", "W", "W", "W", "W", "W", "W", "W", "Te", "Te", "Te", "Te", "Te", "Te", "Te", "Te", "Te", "Te", "Te", "Te", "Te", "Te", "Te", "Te", "Te", "Te", "Te", "Te"], "positions_A": [[-9.388, -42.323, 23.625], [-9.38, -40.156, 25.182], [-7.522, -41.241, 22.049], [-11.265, -39.064, 23.654], [-11.279, -36.898, 25.204], [-9.397, -37.986, 22.067], [-13.159, -35.815, 23.652], [-13.175, -33.643, 25.192], [-11.276, -34.752, 22.075], [-15.042, -32.567, 23.618], [-15.042, -30.399, 25.165], [-13.148, -31.501, 22.06], [-7.515, -39.078, 23.62], [-7.51, -36.921, 25.185], [-5.631, -37.987, 22.068], [-9.399, -35.837, 23.649], [-9.408, -33.666, 25.201], [-7.509, -34.755, 22.117], [-11.285, -32.594, 23.642], [-11.286, -30.406, 25.18], [-9.396, -31.524, 22.111], [-13.157, -29.334, 23.621], [-13.144, -27.152, 25.165], [-11.281, -28.26, 22.067], [-3.752, -39.084, 23.598], [-3.742, -36.926, 25.173], [-1.876, -37.976, 22.038], [-5.623, -35.834, 23.65], [-5.629, -33.665, 25.206], [-3.76, -34.734, 22.069], [-7.515, -32.586, 23.672], [-7.525, -30.396, 25.192], [-5.656, -31.507, 22.077], [-9.407, -29.332, 23.634], [-9.395, -27.145, 25.155], [-7.538, -28.262, 22.043], [-11.279, -26.073, 23.606], [-11.258, -23.905, 25.152], [-9.402, -24.992, 22.03], [-1.884, -35.817, 23.623], [-1.884, -33.658, 25.185], [-0.003, -34.71, 22.088], [-3.771, -32.575, 23.641], [-3.783, -30.397, 25.183], [-1.891, -31.472, 22.107], [-5.66, -29.332, 23.62], [-5.662, -27.146, 25.154], [-3.776, -28.238, 22.079], [-7.528, -26.081, 23.585], [-7.515, -23.91, 25.141], [-5.642, -24.982, 22.038], [-5.643, -22.811, 23.599], [-5.636, -20.654, 25.163], [-3.755, -21.722, 22.057], [0.533, 0.104, 18.656], [-4.497, -4.748, 18.645], [1.685, -3.148, 18.662], [-3.374, -7.992, 18.625], [2.828, -6.407, 18.631], [-2.276, -11.245, 18.617], [3.928, -9.665, 18.619], [-1.167, -14.507, 18.64], [5.032, -12.908, 18.629], [-0.021, -17.759, 18.655], [-2.564, -20.212, 18.079], [-2.001, -2.323, 18.076], [-7.059, -7.199, 18.082], [-0.864, -5.581, 18.057], [-5.937, -10.447, 18.066], [0.256, -8.835, 18.03], [-4.82, -13.709, 18.05], [1.367, -12.088, 18.038], [-3.7, -16.964, 18.066], [2.492, -15.331, 18.061], [-5.015, -20.811, 16.667], [-4.455, -2.901, 16.669], [-9.516, -7.794, 16.683], [-3.32, -6.152, 16.652], [-8.39, -11.037, 16.669], [-2.203, -9.405, 16.639], [-7.262, -14.312, 16.643], [-1.085, -12.672, 16.649], [-6.142, -17.564, 16.644], [0.042, -15.916, 16.666], [4.566, -16.474, 16.483], [-6.124, -5.092, 16.491], [0.071, -3.462, 16.49], [-5.0, -8.338, 16.476], [1.202, -6.716, 16.47], [-3.883, -11.589, 16.463], [2.32, -9.982, 16.453], [-2.756, -14.857, 16.468], [3.437, -13.229, 16.461], [-1.628, -18.1, 16.487], [-8.574, -5.691, 15.104], [-2.381, -4.042, 15.093], [-7.452, -8.931, 15.099], [-1.254, -7.297, 15.075], [-6.331, -12.187, 15.086], [-0.139, -10.566, 15.071], [-5.198, -15.454, 15.072], [0.984, -13.82, 15.078], [-4.069, -18.706, 15.088], [2.115, -17.06, 15.091], [4.639, -14.634, 14.498], [-0.439, -19.504, 14.511], [0.137, -1.615, 14.514], [-4.947, -6.488, 14.502], [1.258, -4.859, 14.506], [-3.828, -9.74, 14.487], [2.377, -8.123, 14.486], [-2.701, -13.006, 14.491], [3.506, -11.385, 14.478], [-1.563, -16.262, 14.499], [-4.284, -20.633, 11.163], [-3.721, -2.75, 11.163], [-8.79, -7.627, 11.163], [-2.595, -6.002, 11.163], [-7.664, -10.879, 11.163], [-1.469, -9.253, 11.163], [-6.537, -14.13, 11.163], [-0.342, -12.504, 11.163], [-5.411, -17.382, 11.163], [0.784, -15.756, 11.163], [4.48, -16.56, 10.567], [-6.221, -5.18, 10.567], [-0.026, -3.554, 10.567], [-5.094, -8.431, 10.567], [1.101, -6.805, 10.567], [-3.968, -11.682, 10.567], [2.227, -10.057, 10.567], [-2.842, -14.934, 10.567], [3.353, -13.308, 10.567], [-1.715, -18.185, 10.567], [-9.962, -6.161, 9.175], [-3.767, -4.536, 9.175], [-8.836, -9.413, 9.175], [-2.641, -7.787, 9.175], [-7.709, -12.664, 9.175], [-1.514, -11.039, 9.175], [-6.583, -15.916, 9.175], [-0.388, -14.29, 9.175], [-5.456, -19.167, 9.175], [0.738, -17.542, 9.175], [-2.693, -20.215, 8.986], [-2.129, -2.332, 8.986], [-7.198, -7.21, 8.986], [-1.003, -5.584, 8.986], [-6.072, -10.461, 8.986], [0.123, -8.835, 8.986], [-4.945, -13.712, 8.986], [1.25, -12.087, 8.986], [-3.819, -16.964, 8.986], [2.376, -15.338, 8.986], [4.829, -14.694, 7.59], [-0.24, -19.572, 7.59], [0.324, -1.689, 7.59], [-4.745, -6.566, 7.59], [1.45, -4.94, 7.59], [-3.619, -9.817, 7.59], [2.576, -8.192, 7.59], [-2.492, -13.069, 7.59], [3.702, -11.443, 7.59], [-1.366, -16.32, 7.59], [-8.365, -5.742, 7.0], [-2.17, -4.117, 7.0], [-7.239, -8.994, 7.0], [-1.044, -7.368, 7.0], [-6.113, -12.245, 7.0], [0.082, -10.62, 7.0], [-4.986, -15.497, 7.0], [1.208, -13.871, 7.0], [-3.86, -18.748, 7.0], [2.335, -17.122, 7.0]]}, "structure_after_dft": {"cell_A": [[-11.263, -6.503, 0.0], [5.632, -16.257, 0.0], [0.0, 0.0, 32.206]], "symbols": ["Hf", "Se", "Se", "Hf", "Se", "Se", "Hf", "Se", "Se", "Hf", "Se", "Se", "Hf", "Se", "Se", "Hf", "Se", "Se", "Hf", "Se", "Se", "Hf", "Se", "Se", "Hf", "Se", "Se", "Hf", "Se", "Se", "Hf", "Se", "Se", "Hf", "Se", "Se", "Hf", "Se", "Se", "Hf", "Se", "Se", "Hf", "Se", "Se", "Hf", "Se", "Se", "Hf", "Se", "Se", "Hf", "Se", "Se", "Te", "Te", "Te", "Te", "Te", "Te", "Te", "Te", "Te", "Te", "Te", "Te", "Te", "Te", "Te", "Te", "Te", "Te", "Te", "Te", "W", "W", "W", "W", "W", "W", "W", "W", "W", "W", "W", "W", "W", "W", "W", "W", "W", "W", "W", "W", "Te", "Te", "Te", "Te", "Te", "Te", "Te", "Te", "Te", "Te", "Te", "Te", "Te", "Te", "Te", "Te", "Te", "Te", "Te", "Te", "Te", "Te", "Te", "Te", "Te", "Te", "Te", "Te", "Te", "Te", "Te", "Te", "Te", "Te", "Te", "Te", "Te", "Te", "Te", "Te", "W", "W", "W", "W", "W", "W", "W", "W", "W", "W", "W", "W", "W", "W", "W", "W", "W", "W", "W", "W", "Te", "Te", "Te", "Te", "Te", "Te", "Te", "Te", "Te", "Te", "Te", "Te", "Te", "Te", "Te", "Te", "Te", "Te", "Te", "Te"], "positions_A": [[-9.39, -42.326, 23.517], [-9.375, -40.159, 25.075], [-7.529, -41.248, 21.931], [-11.265, -39.066, 23.547], [-11.267, -36.907, 25.11], [-9.404, -37.983, 21.951], [-13.153, -35.816, 23.565], [-13.168, -33.648, 25.111], [-11.279, -34.745, 21.979], [-15.037, -32.568, 23.533], [-15.046, -30.398, 25.077], [-13.148, -31.503, 21.966], [-7.515, -39.076, 23.494], [-7.505, -36.931, 25.078], [-5.628, -37.988, 21.946], [-9.395, -35.831, 23.54], [-9.399, -33.672, 25.11], [-7.508, -34.75, 22.006], [-11.282, -32.586, 23.555], [-11.283, -30.403, 25.095], [-9.397, -31.522, 22.014], [-13.157, -29.332, 23.528], [-13.144, -27.147, 25.066], [-11.284, -28.268, 21.964], [-3.754, -39.085, 23.484], [-3.742, -36.93, 25.064], [-1.878, -37.983, 21.923], [-5.624, -35.833, 23.538], [-5.625, -33.671, 25.105], [-3.763, -34.732, 21.955], [-7.513, -32.582, 23.568], [-7.522, -30.4, 25.1], [-5.652, -31.502, 21.973], [-9.402, -29.329, 23.533], [-9.4, -27.144, 25.056], [-7.531, -28.264, 21.941], [-11.276, -26.072, 23.486], [-11.262, -23.91, 25.042], [-9.396, -24.998, 21.912], [-1.882, -35.818, 23.503], [-1.883, -33.665, 25.082], [0.002, -34.71, 21.971], [-3.765, -32.572, 23.534], [-3.78, -30.405, 25.096], [-1.886, -31.464, 22.004], [-5.652, -29.328, 23.525], [-5.665, -27.149, 25.068], [-3.768, -28.235, 21.99], [-7.525, -26.081, 23.484], [-7.52, -23.911, 25.042], [-5.638, -24.99, 21.941], [-5.644, -22.813, 23.494], [-5.64, -20.655, 25.06], [-3.751, -21.73, 21.949], [0.434, 0.098, 18.552], [-4.594, -4.756, 18.539], [1.578, -3.157, 18.555], [-3.478, -8.004, 18.512], [2.706, -6.42, 18.526], [-2.391, -11.256, 18.513], [3.816, -9.678, 18.511], [-1.275, -14.514, 18.538], [4.924, -12.919, 18.53], [-0.121, -17.768, 18.558], [-2.721, -20.194, 17.973], [-2.158, -2.299, 17.961], [-7.213, -7.183, 17.966], [-1.026, -5.56, 17.941], [-6.095, -10.433, 17.951], [0.092, -8.817, 17.914], [-4.984, -13.693, 17.94], [1.204, -12.064, 17.928], [-3.86, -16.949, 17.955], [2.334, -15.308, 17.953], [-5.146, -20.823, 16.571], [-4.586, -2.914, 16.573], [-9.646, -7.81, 16.584], [-3.455, -6.162, 16.548], [-8.524, -11.057, 16.569], [-2.335, -9.426, 16.532], [-7.399, -14.33, 16.546], [-1.221, -12.687, 16.55], [-6.272, -17.59, 16.546], [-0.091, -15.936, 16.574], [4.445, -16.482, 16.387], [-6.245, -5.1, 16.395], [-0.052, -3.474, 16.39], [-5.12, -8.356, 16.372], [1.072, -6.73, 16.367], [-4.008, -11.609, 16.362], [2.196, -10.005, 16.351], [-2.882, -14.873, 16.375], [3.313, -13.248, 16.364], [-1.746, -18.121, 16.396], [-8.667, -5.73, 15.027], [-2.476, -4.082, 15.009], [-7.549, -8.975, 15.016], [-1.354, -7.34, 14.99], [-6.432, -12.232, 15.004], [-0.238, -10.612, 14.984], [-5.299, -15.497, 15.0], [0.883, -13.867, 15.002], [-4.16, -18.749, 15.01], [2.021, -17.101, 15.013], [4.492, -14.653, 14.399], [-0.586, -19.523, 14.413], [-0.011, -1.633, 14.416], [-5.1, -6.509, 14.402], [1.11, -4.879, 14.404], [-3.977, -9.769, 14.383], [2.226, -8.147, 14.387], [-2.851, -13.034, 14.392], [3.36, -11.411, 14.379], [-1.715, -16.287, 14.408], [-4.284, -20.633, 11.35], [-3.721, -2.75, 11.35], [-8.79, -7.627, 11.35], [-2.595, -6.002, 11.35], [-7.664, -10.879, 11.35], [-1.469, -9.253, 11.35], [-6.537, -14.13, 11.35], [-0.342, -12.504, 11.35], [-5.411, -17.382, 11.35], [0.784, -15.756, 11.35], [4.48, -16.56, 10.734], [-6.221, -5.18, 10.734], [-0.026, -3.554, 10.734], [-5.094, -8.431, 10.734], [1.101, -6.805, 10.734], [-3.968, -11.682, 10.734], [2.227, -10.057, 10.734], [-2.842, -14.934, 10.734], [3.353, -13.308, 10.734], [-1.715, -18.185, 10.734], [-9.962, -6.161, 9.37], [-3.767, -4.536, 9.37], [-8.836, -9.413, 9.37], [-2.641, -7.787, 9.37], [-7.709, -12.664, 9.37], [-1.514, -11.039, 9.37], [-6.583, -15.916, 9.37], [-0.388, -14.29, 9.37], [-5.456, -19.167, 9.37], [0.738, -17.542, 9.37], [-2.693, -20.215, 9.173], [-2.129, -2.332, 9.173], [-7.198, -7.21, 9.173], [-1.003, -5.584, 9.173], [-6.072, -10.461, 9.173], [0.123, -8.835, 9.173], [-4.945, -13.712, 9.173], [1.25, -12.087, 9.173], [-3.819, -16.964, 9.173], [2.376, -15.338, 9.173], [4.829, -14.694, 7.799], [-0.24, -19.572, 7.799], [0.324, -1.689, 7.799], [-4.745, -6.566, 7.799], [1.45, -4.94, 7.799], [-3.619, -9.817, 7.799], [2.576, -8.192, 7.799], [-2.492, -13.069, 7.799], [3.702, -11.443, 7.799], [-1.366, -16.32, 7.799], [-8.365, -5.742, 7.196], [-2.17, -4.117, 7.196], [-7.239, -8.994, 7.196], [-1.044, -7.368, 7.196], [-6.113, -12.245, 7.196], [0.082, -10.62, 7.196], [-4.986, -15.497, 7.196], [1.208, -13.871, 7.196], [-3.86, -18.748, 7.196], [2.335, -17.122, 7.196]]}}], "notes_on_the_results": {"notes": ["in the slab's own method the sheet's conduction edge lies at +0.05 eV from the Fermi level, so with 0.1 eV of smearing electrons enter that band and hold the Fermi level there; the electron barrier uses HSE06's edge with its spin–orbit shift, which lies at +0.17 eV from that one"]}, "run_times": ["starting structure from the learned potential PET-MAD (174 atoms): 100 s on 16 vCPUs (AMD EPYC).", "r²SCAN+rVV10 relaxation in our DFT code, 3 runs (174 atoms): 1,924 to 6,147 s each on 60 vCPUs (AMD EPYC, Intel Xeon).", "r²SCAN+rVV10 single point in our DFT code (174 atoms): 241 s on 60 vCPUs (AMD EPYC).", "r²SCAN+rVV10 single points on the whole and its two parts in our DFT code (174 atoms): 1,209 s on 60 vCPUs (AMD EPYC)."]}